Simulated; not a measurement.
{"formula": "NbWSi", "space_group": "Pnma", "property": "Bader charges", "method": {"name": "r²SCAN, with Bader's analysis of the density", "program": "our DFT code", "known_error": "In our tests on over 100 crystals, our DFT code's and VASP's mean charges of an element differed by 0.01 e in the median, and by about 0.3 e at most, in perchlorates, where our DFT code's match a calculation with all the electrons."}, "notes": ["A Bader charge is not an oxidation state: in a salt it's usually smaller, and in an alloy it also counts how the atoms share the space.", "Our own script averages the atoms' charges, and gives any maximum of the density on a bond between two like atoms of a non-metal or metalloid to those atoms.", "Electrons between the atoms, as in an electride, count as an atom's unless the density has a maximum there.", "The values leave out spin–orbit coupling."], "structure": {"cell": {"a": 6.757, "b": 3.42, "c": 8.065}, "sites": [["Nb", "4c", 0.0384, 0.25, 0.1637], ["W", "4c", 0.1375, 0.25, 0.5607], ["Si", "4c", 0.2549, 0.25, 0.8573]], "relaxed_in": "r²SCAN", "starting_structure": "a calculated one from the Alexandria database"}, "values": {"mean_charges_e": {"Nb": 1.0, "W": -0.07, "Si": -0.93}, "mean_basin_volumes_Å3": {"Nb": 14.3, "W": 16.9, "Si": 15.3}}, "ground_state": {"method": "r²SCAN", "program": "our DFT code", "energy_above_hull_meV_per_atom": 26, "magnetic_order": "none"}, "run_times": {"this_property": ["Our DFT code, r²SCAN single point with Bader charges (12 atoms, 480 k-points): 59 s on 4 vCPUs (AMD EPYC)."]}}